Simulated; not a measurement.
{"formula": "BaAu2SiS4", "space_group": "I222", "property": "Seebeck coefficient against doping and temperature", "of": {"carriers": "electrons"}, "method": {"name": "Boltzmann equation at a constant relaxation time, on HSE06's bands with spin–orbit coupling, as our own script fitted them to its levels and r²SCAN's", "program": "The DFT code and BoltzTraP2 26.3.1", "known_error": "In our only tests with gaps over 1 eV in r²SCAN, on three oxides and TiCoSb, whose gaps reach 2.2 eV, it fell short of all 14 measured coefficients, typically by a third."}, "notes": ["BoltzTraP2 interpolated the bands from 161 k-points that symmetry leaves distinct, and misses further points near the edges by about 1 meV.", "Each mass is that of one parabolic band with as many electrons and the same conductivity or Seebeck coefficient.", "The values without an axis are for grains of all orientations side by side.", "While one sign of carrier conducts, the coefficient depends on how the relaxation time changes with energy, and not on its length. The second set of values has scattering in proportion to the density of states, which in doped crystals missed measurements by more, nearly always falling short, and sometimes had the wrong sign.", "Doping only moves the Fermi level in the static crystal's bands, which is crude at 10²¹ per cm³. Phonon drag and polarons are left out, and whether the crystal can be so doped or so heated isn't calculated.", "The remaining notes are on the crystal's structure and ground state.", "The gap in r²SCAN+rVV10 is typically 20 to 30% too narrow, by our tests."], "caution": "Some of these results are doubtful; see the notes after them.", "structure": {"cell": {"a": 6.27, "b": 7.654, "c": 7.998}, "sites": [["Ba", "2a", 0, 0, 0], ["Au", "4j", 0, 0.5, 0.1807], ["Si", "2c", 0, 0, 0.5], ["S", "8k", 0.1894, 0.1667, 0.6567]], "relaxed_in": "r²SCAN+rVV10", "starting_structure": "a calculated one, made by putting other elements into a structure from the Materials Project or the Crystallography Open Database and relaxing it with the learned potential PET-OMat"}, "values": {"net_doping_per_cm3": [1e+18, 1e+19, 1e+20, 1e+21], "seebeck_coefficient_microvolt_per_K": {"300 K": [-357, -170, -49, null], "600 K": [-446, -253, -96, null], "900 K": [-505, -310, -141, null]}, "seebeck_coefficient_with_scattering_by_density_of_states_microvolt_per_K": {"300 K": [-311, -131, -25, null], "600 K": [-395, -204, -51, null], "900 K": [-444, -249, -76, null]}, "seebeck_coefficient_by_axis_microvolt_per_K": {"a": {"300 K": [-358, -171, -50, null], "600 K": [-448, -254, -97, null], "900 K": [-506, -311, -142, null]}, "b": {"300 K": [-357, -170, -45, null], "600 K": [-442, -248, -86, null], "900 K": [-494, -298, -122, null]}, "c": {"300 K": [-356, -171, -51, null], "600 K": [-449, -256, -102, null], "900 K": [-513, -319, -154, null]}}, "conductivity_over_relaxation_time_1e18_per_ohm_m_s": {"300 K": [0.08, 0.8, 7.2, null], "600 K": [0.077, 0.76, 7.0, null], "900 K": [0.073, 0.72, 6.6, null]}, "conductivity_over_relaxation_time_by_axis_1e18_per_ohm_m_s": {"a": {"300 K": [0.099, 0.99, 9.0, null], "600 K": [0.096, 0.95, 8.8, null], "900 K": [0.091, 0.9, 8.4, null]}, "b": {"300 K": [0.071, 0.7, 6.1, null], "600 K": [0.067, 0.66, 5.7, null], "900 K": [0.061, 0.6, 5.2, null]}, "c": {"300 K": [0.071, 0.7, 6.5, null], "600 K": [0.068, 0.68, 6.4, null], "900 K": [0.066, 0.66, 6.3, null]}}, "undoped_seebeck_coefficient_microvolt_per_K": {"900 K": -139}, "undoped_seebeck_coefficient_with_scattering_by_density_of_states_microvolt_per_K": {"900 K": -406}, "undoped_seebeck_coefficient_by_axis_microvolt_per_K": {"a": {"900 K": -618}, "b": {"900 K": 185}, "c": {"900 K": -70}}, "undoped_conductivity_over_relaxation_time_1e18_per_ohm_m_s": {"900 K": 0.00014}, "undoped_conductivity_over_relaxation_time_by_axis_1e18_per_ohm_m_s": {"a": {"900 K": 0.00013}, "b": {"900 K": 0.00016}, "c": {"900 K": 0.00014}}, "undoped_carriers_of_each_sign_per_cm3": {"900 K": 1100000000000000.0}, "fermi_level_above_the_conduction_band_bottom_eV": {"300 K": [-0.04, 0.03, 0.21, null], "600 K": [-0.14, -0.01, 0.2, null], "900 K": [-0.26, -0.08, 0.17, null]}, "conductivity_mass_in_electron_masses": {"300 K": [0.35, 0.35, 0.39, null], "600 K": [0.37, 0.37, 0.41, null], "900 K": [0.39, 0.39, 0.43, null]}, "seebeck_mass_in_electron_masses": {"300 K": [0.35, 0.34, 0.35, null], "600 K": [0.35, 0.35, 0.37, null], "900 K": [0.36, 0.37, 0.4, null]}, "highest_power_factor_over_relaxation_time_1e10_W_per_m_K2_s": {"300 K": 2.7, "600 K": 9.4, "900 K": 18}, "doping_at_that_power_factor_per_cm3": {"300 K": 5e+20, "600 K": 5e+20, "900 K": 6e+20}, "seebeck_coefficient_at_that_power_factor_microvolt_per_K": {"300 K": -32, "600 K": -59, "900 K": -80}, "with_a_coefficient_of_at_least_100_microvolt_per_K": {"highest_power_factor_over_relaxation_time_1e10_W_per_m_K2_s": {"300 K": 2.4, "600 K": 6.6, "900 K": 15}, "doping_at_that_power_factor_per_cm3": {"300 K": 2e+19, "600 K": 5e+19, "900 K": 3e+20}, "seebeck_coefficient_at_that_power_factor_microvolt_per_K": {"300 K": -133, "600 K": -132, "900 K": -101}}, "gap_of_these_bands_eV": 1.62}, "ground_state": {"method": "r²SCAN+rVV10", "program": "dft", "energy_above_hull_meV_per_atom": 29, "magnetic_order": "none"}, "notes_on_the_results": {"notes": ["The bands are r²SCAN's, corrected by a fit to HSE06's own levels at 51 k-points. Near the edges the fit misses a point that is left out of it by about 1 meV, on average.", "The bands have a gap of 1.62 eV, against a gap of 1.14 eV in r²SCAN with spin–orbit coupling.", "Within 0.3 eV of their bottom, the conduction bands have minima at Γ (one valley).", "The undoped values hang on the gap, and the coefficient above all on the assumption that electrons and holes have the same relaxation time. At 900 K they hold only for a perfect crystal, since a real one's defects can outnumber so few carriers. At 900 K the coefficient can be tens of μV/K off, since the sums count no state over 18 kT from the Fermi level. At 300 and 600 K the gap is too wide for the sums to give them.", "A null Seebeck coefficient at one doping is where the Fermi level would lie over 0.5 eV beyond the gap, which wasn't calculated.", "The highest power factor is sought among the dopings of 10¹⁷ to 10²¹ per cm³ that give the coefficient the carriers' own sign, and leave the Fermi level within 0.5 eV of the gap. At 300, 600 and 900 K it is still rising at one of those limits. At 300, 600 and 900 K its coefficient is under 100 μV/K in size, so the carriers' own conduction of heat would leave a poor thermoelectric."]}, "run_times": {"this_property": ["r²SCAN single point, 2 runs (8 atoms): 7 s (45 k-points) and 14 s (6×6×6 k-mesh) on 4 vCPUs (AMD EPYC).", "r²SCAN single point with band energies, 2 runs (8 atoms, 45 k-points): 8 s (bands at 8 k-points) and 17 s (bands at 75 k-points) on 4 vCPUs (AMD EPYC).", "r²SCAN+SOC single point with band energies, 3 runs (8 atoms, 45 k-points): from 8 s (bands at 46 k-points) to 20 s (bands at 85 k-points) on 16 vCPUs (AMD EPYC), summing to 40 s.", "r²SCAN+SOC single point with band energies (8 atoms, 45 k-points, bands at 8 k-points): 20 s on 4 vCPUs (Intel Xeon).", "Gaussian-process model of a hybrid's correction to the bands, 3 runs: 1 s each on 4 vCPUs (AMD EPYC), summing to 3 s.", "HSE06+SOC single point with band energies, 2 runs (8 atoms, 3×3×3 k-mesh, light settings): 71 s (bands at 24 k-points) and 2.4 min (bands at 19 k-points) on 16 vCPUs.", "BoltzTraP2, band interpolation and Boltzmann transport (8 atoms, 4 bands, 161 irreducible k-points): 4 s on 4 vCPUs (AMD EPYC).", "BoltzTraP2, band interpolation and search for valleys (8 atoms, 4 bands, 161 irreducible k-points): 3 s on 4 vCPUs (AMD EPYC).", "Together these used 73 vCPU-minutes."]}}